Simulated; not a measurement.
{"formula": "HfS2", "space_group": "Fd-3m", "property": "point defect", "of": {"defect": "Zr on Hf's site"}, "method": {"name": "r²SCAN supercell at one k-point, searched from several starting structures in PBEsol, corrected for its size, and set against HSE06's band edges", "program": "VASP 6.6.1, with our DFT code for the band edges and the permittivity, and pydefect 0.10.1 for the correction", "known_error": "Twenty-nine levels of Ti to Cu, nearly all in tetrahedral semiconductors, were 0.2 eV from measured ones on average, but both in gaps of over 3.5 eV were 0.8 too high; formation energies were 0.5 eV off for Schottky and Frenkel pairs, nearly all in halides, and a like calculation of neutral oxygen vacancies was 0.8 eV off; those tests had no 4d or 5d guest."}, "notes": ["Where Zr has a partly filled d or f shell, its levels are less sure, since r²SCAN misplaces such a shell.", "An electron that might trap itself beside it wasn't sought. Only the nearest neighbours are listed, so longer bonds may be left out."], "structure": {"origin_choice": 2, "cell": {"a": 10.359}, "sites": [["Hf", "16c", 0, 0, 0], ["S", "32e", 0.246, 0.246, 0.246]], "relaxed_in": "r²SCAN", "starting_structure": "a calculated one from the Alexandria database"}, "values": {"host_band_gap_eV": 1.43, "stable_charges": [0], "transition_levels": [], "formation_energy_with_fermi_level_at_valence_band_top_eV": {"+2": 0.39, "0": 0.11}, "formation_energy_with_fermi_level_in_mid_gap_eV": 0.11, "growth_for_these_energies": {"favours_the_defect": "most", "chemical_potentials_from_elements_at_0_K_eV": {"Zr": -4.94, "Hf": -4.9}, "in_equilibrium_with": ["solid Hf₂ZrS₆ from our own calculations"]}}, "ground_state": {"method": "r²SCAN", "program": "our DFT code", "energy_above_hull_meV_per_atom": 9, "magnetic_order": "none"}, "notes_on_the_results": {"notes": ["Charges from +2 to −2 were calculated, in a supercell of 48 atoms whose images lie 10.4 Å apart. There, at one mean-value k-point, away from Γ, VASP relaxed 13 defect structures with PBEsol, and then, with r²SCAN, the best at each charge that the defect held. A relaxation stops, often at its first step in the second functional, once it is predicted to gain under 4 meV more in the first or 8 meV in the second, and that gain is counted. One that runs out of steps may have up to 50 meV left. The size correction (after Kumagai and Oba) uses a static permittivity of 34.", "Aligned by the mean electrostatic potential, HSE06's valence-band top lies 0.30 eV below r²SCAN's, and its conduction-band bottom 0.16 eV above r²SCAN's, whose gap is 0.98 eV with the supercell's settings. These values leave out spin–orbit coupling, which narrows the ground state's gap by 0.05 eV. Unless it is said below, a deep level stays put while those edges move, so its depth changes by that edge's shift.", "The defect is neutral at every Fermi level, with no level in the gap. No positive state was found to be stable in the gap (though the crossing (+2/0) lies only 0.14 eV inside the valence band).", "At a charge of 0, it has 6 S at 2.57 Å, where Hf had 6 S at 2.55 Å.", "At a charge of +2 it or the atoms near it can rearrange, but the best such structure that was found misses being stable by 0.28 eV where it comes nearest: it has 6 S at 2.42 to 2.65 Å, where Hf had 6 S at 2.55 Å, and lies 0.6 Å off the site, and two S have formed a bond of 2.18 Å.", "The remaining notes are on the crystal's structure and ground state.", "The crystal lies 9 meV per atom above another structure of this formula, one from the Materials Project in space group P-3m1.", "At its size, the gap in r²SCAN is typically 20 to 40% too narrow, by our tests, and can be under half the real one."]}, "run_times": {"this_property": ["Our DFT code, HSE06 single point (12 atoms, 4×4×4 k-mesh): 33 s on 16 vCPUs (AMD EPYC).", "Our DFT code, r²SCAN single point with band energies (12 atoms, 4×4×4 k-mesh, bands at 4 k-points): 11 s on 4 vCPUs (AMD EPYC).", "Our DFT code, r²SCAN DFPT Γ-point phonons, permittivity and Born charges with their ground state (12 atoms, 5×5×5 k-mesh, further k-points of its own for the field's response): 56 s on 16 vCPUs (AMD EPYC).", "pydefect, finite-size charge corrections, 15 runs: 2 to 3 s each on 4 vCPUs (AMD EPYC), summing to 38 s.", "Its runs, timed or not, include those on the perfect crystal, and any on an element, but not those behind its hull of competing phases."]}}